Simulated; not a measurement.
{"formula": "CaTi2O5", "space_group": "Pbam", "property": "point defect", "of": {"defect": "N on O's site", "site": ["O", "4h", 0.1585, 0.0742, 0.5]}, "method": {"name": "r²SCAN supercell at one k-point, searched from several starting structures in PBEsol, relaxed in VASP, given its energies by single points in our DFT code, corrected for its size, and set against HSE06's band edges", "program": "VASP 6.6.1 for the supercells' structures, with our DFT code for their energies, our DFT code for the band edges and the permittivity, and pydefect 0.10.1 for the correction", "known_error": "Twenty-four acceptors' levels were 0.26 eV from measured ones on average, and mostly too deep; formation energies were 0.5 eV off for Schottky and Frenkel pairs, nearly all in halides, and a like calculation of neutral oxygen vacancies was 0.8 eV off. All those tests but the oxygen vacancies' had VASP's energies for the supercells, and not our DFT code's. The cells weren't relaxed again in our DFT code, which would usually change the energies only slightly. A capture's relaxation and emission peak are more sensitive to that."}, "notes": ["No charge more positive than +3 was calculated, though it may reach one, so a level may be missing, and the formation energy too high. Only the nearest neighbours are listed, so longer bonds may be left out. In such a compound of Ti, HSE06's gap may be too wide as well as too narrow, and the levels' depths err with it. The edges' error also passes into the formation energies of charged states, and of those with a shallow or localised carrier.", "The remaining notes are on the crystal's structure and ground state.", "In a wide-gap oxide of Ti, V, Nb, Ta, Mo or W, the gap in r²SCAN is typically 0 to 15% below the measured edge of absorption, by our tests."], "structure": {"cell": {"a": 7.559, "b": 8.531, "c": 5.854}, "sites": [["Ca", "4g", 0.1362, 0.3353, 0], ["Ti", "4e", 0, 0, 0.2407], ["Ti", "4h", 0.1152, 0.6424, 0.5], ["O", "4f", 0, 0.5, 0.2871], ["O", "4g", 0.1566, 0.0564, 0], ["O", "4h", 0.1585, 0.0742, 0.5], ["O", "8i", 0.1046, 0.7946, 0.2606]], "relaxed_in": "r²SCAN", "starting_structure": "a guess, made by putting other elements into another crystal's structure, and relaxing or resizing it with learned potentials"}, "values": {"host_band_gap_eV": 4.29, "stable_charges": [3, 1, -1], "further_charges_may_be_stable": true, "transition_levels": [{"charges": "+3/+1", "above_valence_band_eV": null, "below_conduction_band_eV": null}, {"charges": "+1/-1", "above_valence_band_eV": 2.05, "below_conduction_band_eV": 2.24}], "formation_energy_with_fermi_level_at_valence_band_top_eV": {"+3": null, "+2": null, "+1": null, "0": 2.46, "-1": 4.26}, "formation_energy_with_fermi_level_in_mid_gap_eV": 2.12, "growth_for_these_energies": {"favours_the_defect": "most", "chemical_potentials_from_elements_at_0_K_eV": {"N": -1.03, "O": -3.59}, "in_equilibrium_with": ["N₂ gas at 1000 K and 1 bar", "solid CaTiO₃ from the Materials Project", "solid TiN from the Materials Project"]}, "capture_of_a_carrier": {"charge_before": 0, "captures": "electron", "zero_phonon_line_eV": 2.48, "relaxation_energy_eV": 1.06, "mean_phonon_energy_meV": 66, "huang_rhys_factor": 16.1, "classical_barrier_to_nonradiative_capture_eV": 0.48, "emission_peak_if_radiative_eV": 1.43, "emission_width_at_300_K_eV": 0.67}}, "ground_state": {"method": "r²SCAN", "program": "our DFT code", "energy_above_hull_meV_per_atom": 0, "magnetic_order": "none"}, "notes_on_the_results": {"notes": ["Charges from +3 to −1 were calculated, in a supercell of 64 atoms whose images lie 9.6 Å apart. There, at one mean-value k-point, away from Γ, VASP relaxed 20 defect structures with PBEsol, and then, with r²SCAN, the best at each charge that the defect held. A relaxation stops, often at its first step in the second functional, once it is predicted to gain under 4 meV more in the first or 8 meV in the second, and that gain is counted. One that runs out of steps may have up to 50 meV left. The size correction (after Kumagai and Oba) uses a static permittivity of 15 to 44 by axis. Of three sites it is on the one that is lowest at a charge of −1, by 0.15 and 0.52 eV in PBEsol. Its other charges were started only there, and on another site its levels may differ. Of the four sites that O has, only three were calculated.", "Aligned by the mean electrostatic potential, HSE06's valence-band top lies 0.66 eV below r²SCAN's, and its conduction-band bottom 0.56 eV above r²SCAN's, whose gap is 3.07 eV with the supercell's settings. Unless it is said below, a deep level stays put while those edges move, so its depth changes by that edge's shift.", "The formation energies and levels are from single points in our DFT code with r²SCAN, at the same k-point, on the structures that VASP relaxed: the perfect cell's and the defect's at charges of +3, +2, +1, 0 and −1. The elements' energies are our DFT code's too, as the chemical potentials are. The structures, the spins, the orbitals that decide which states count and the relaxation that follows a capture are VASP's. So are r²SCAN's own gap and band edges above, and the energy by which the perfect crystal traps a carrier, which therefore compares only roughly with the energies here.", "The level (+1/−1) takes more than one electron at once (negative U), and there the charge 0 lies 0.24 eV higher.", "At a charge of −1, it has 3 Ti at 1.83 to 1.94 Å, where O had 3 Ti at 1.81 to 2.03 Å. At a charge of +1, it has 1 O at 1.45 Å and 3 Ti at 1.94 to 2.12 Å, where O had 3 Ti at 1.81 to 2.03 Å, and lies 0.3 Å off the site, and one O atom has moved 1.1 Å towards the defect's site. At a charge of +3, it has 2 O at 1.43 Å, where O had 3 Ti at 1.81 to 2.03 Å (of which 3 Ti are now 2.15 to 2.32 Å away), and lies 1.1 Å off the site, and 2 O atoms have moved 0.7 Å towards the defect's site.", "At a charge of 0 the defect can capture an electron from the conduction-band bottom, which frees 2.48 eV. The atoms then move, by 1.8 amu^½ Å in mass-weighted distance, and give 1.06 eV to phonons, so the emission peaks at 1.43 eV. Of that relaxation, 0.37 eV is the correction for the cell's size, mostly for the ions' polarisation beyond it. The motion and its forces are only those within the cell. By the forces that set off that motion, the phonons' mean energy is 66 meV, and so the Huang–Rhys factor is 16. That makes the band 0.62 eV wide at half its height in the cold, and 0.67 eV at 300 K. The two states' parabolas cross 0.48 eV up, which is the classical barrier to capture without light. Any error in HSE06's gap passes into these energies. This capture is at the level (0/−1), 1.81 eV above the valence-band top and 2.48 eV below the conduction-band bottom. That isn't among the levels above, since the state at a charge of 0 misses being stable by 0.24 eV where it comes nearest. In that state, with one unpaired electron and 61% of the atoms' spin on one N, it has 3 Ti at 1.90 to 2.04 Å, where O had 3 Ti at 1.81 to 2.03 Å. Stiff modes rule the phonons' mean energy, so the Huang–Rhys factor is a lower bound. The electron is taken from its band's edge, though by this method it first traps itself in this crystal, by 0.43 eV, which would lower the zero-phonon line by as much. In our tests in GaN, this method's emission peaks were 0.15 to 0.9 eV too low.", "N₂ and O₂ are taken as no richer than at 1000 K and 1 bar, and all else is at 0 K. With the Fermi level near enough to the valence-band top, or less than 0.03 eV below the conduction-band bottom, its energy is below zero, so it would form until it had pushed the Fermi level back.", "With two or more holes, this defect may have a lower structure than the search found, since the atoms around it can then bond or move in more ways than were tried. So the values that this is likeliest to change aren't given, and the others are for the structures that were found."]}, "run_times": {"this_property": ["Our DFT code, r²SCAN single point (32 atoms, 24 k-points): 18 s on 4 vCPUs (AMD EPYC).", "Our DFT code, HSE06 single point with band energies (32 atoms, 16 k-points, bands at 4 k-points): 3.1 min on 16 vCPUs (AMD EPYC).", "Our DFT code, r²SCAN single point with band energies (32 atoms, 54 k-points, bands at 4 k-points): 24 s on 4 vCPUs (AMD EPYC).", "Our DFT code, r²SCAN DFPT Γ-point phonons, permittivity and Born charges with their ground state (32 atoms, 24 k-points, further k-points of its own for the field's response): 92 s on 16 vCPUs (AMD EPYC).", "pydefect, finite-size charge corrections, 23 runs: 2 to 3 s each on 4 vCPUs, summing to 53 s.", "Our DFT code, r²SCAN single point, 6 runs (64 atoms, 1 k-point): from 18 s (charged cell) to 49 s (spin-polarised) on 4 vCPUs (Intel Xeon), summing to 2.9 min.", "Its runs, timed or not, include those on the perfect crystal, and any on an element, but not those behind its hull of competing phases."]}}